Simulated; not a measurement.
{"series": "AlN with n Ca on cation sites and n Hf on cation sites, in a cell of 48 formula units, as a film at +1% strain", "what_changes": "the number n", "about": "These values are gathered from the members' own records, and the series may have further members that aren't given here. A pair of members is compared in the methods that have both. The methods disagree on it if two put it in opposite orders, each by more than any stated margin, and it's otherwise too close to tell if one is within that margin. Signs are counted likewise. A percentage is null where the mean size is within the margin. Agreement between methods doesn't show that they're right.", "quantities": [{"quantity": "the wurtzite phase's gap, in eV", "methods_and_checks": ["DFT, from structures that the learned potential PET-MAD proposed. Each semilocal functional has its own relaxations, and any other method is a single point on those of r²SCAN+rVV10. A film is a bulk cell, strained from its own composition's stress-free wurtzite phase. The gap counts a defect's level. The nearest checks against measurements follow. The HSE06 gap, against AlScN, AlBN, AlYN and ZnMgO films: 12% off on 13 values (mark 10%); the changes are 39% off; 7 of 8 go the right way. This missed our marks."], "members": [{"member": "n = 0 (Al48N48)", "r²SCAN+rVV10": 4.68, "r²SCAN": 4.69, "PBEsol": 3.91, "LDA": 4.21, "HSE06": 5.41, "G₀W₀@r²SCAN": 6.19}, {"member": "n = 4 (Al40Ca4Hf4N48)", "r²SCAN+rVV10": 2.9, "r²SCAN": 2.93, "PBEsol": 2.5, "LDA": 2.48, "HSE06": 3.71}, {"member": "n = 8 (Al32Ca8Hf8N48)", "r²SCAN+rVV10": 2.12, "r²SCAN": 2.16, "PBEsol": 1.76, "LDA": 1.69, "HSE06": 2.91}], "agreement": {"margin": 0.03, "all methods": {"on_each_member's_sign": {"agree": 3, "disagree": 0}, "on_each_pair's_order": {"agree": 3, "disagree": 0}}, "r²SCAN against r²SCAN+rVV10": {"on_each_member's_sign": {"agree": 3, "disagree": 0}, "on_each_pair's_order": {"agree": 3, "disagree": 0}, "mean_difference": 0.0267, "mean_absolute_difference_as_percent_of_the_mean_size": 0.8, "mean_absolute_difference_in_changes_between_members_as_percent_of_their_mean_size": 1.2}, "PBEsol against r²SCAN+rVV10": {"on_each_member's_sign": {"agree": 3, "disagree": 0}, "on_each_pair's_order": {"agree": 3, "disagree": 0}, "mean_difference": -0.51, "mean_absolute_difference_as_percent_of_the_mean_size": 15.8, "mean_absolute_difference_in_changes_between_members_as_percent_of_their_mean_size": 16.0}, "LDA against r²SCAN+rVV10": {"on_each_member's_sign": {"agree": 3, "disagree": 0}, "on_each_pair's_order": {"agree": 3, "disagree": 0}, "mean_difference": -0.44, "mean_absolute_difference_as_percent_of_the_mean_size": 13.6, "mean_absolute_difference_in_changes_between_members_as_percent_of_their_mean_size": 2.0}, "HSE06 against r²SCAN+rVV10": {"on_each_member's_sign": {"agree": 3, "disagree": 0}, "on_each_pair's_order": {"agree": 3, "disagree": 0}, "mean_difference": 0.777, "mean_absolute_difference_as_percent_of_the_mean_size": 24.0, "mean_absolute_difference_in_changes_between_members_as_percent_of_their_mean_size": 3.1}}}, {"quantity": "the barrier to uniform reversal by the layered hexagonal structure, in meV per formula unit", "methods_and_checks": ["DFT, from structures that the learned potential PET-MAD proposed. Each semilocal functional has its own relaxations, and any other method is a single point on those of r²SCAN+rVV10. A film is a bulk cell, strained from its own composition's stress-free wurtzite phase. A barrier is its top over the starting state, so it leaves out the larger climb from any lower structure on the way. Barriers have no measured values. The nearest checks against measurements follow, for r²SCAN+rVV10. The steepest slope of a uniform reversal's energy against its polarisation, in stress-free cells, against alloy films' coercive fields: 4.0 times as large on 9 values (mark 50%). This missed our marks. In clamped AlScN it's 6 times. Films switch by nuclei and moving walls. That slope's relative changes, against those of coercive fields: the changes are 39% off; 12 of 14 go the right way. This met our marks."], "members": [{"member": "n = 0 (Al48N48)", "r²SCAN+rVV10": 356.3, "r²SCAN": 363.1, "PBEsol": 321.0, "LDA": 325.9, "HSE06": 353.6, "RPA@r²SCAN": 359.3}, {"member": "n = 4 (Al40Ca4Hf4N48)", "r²SCAN+rVV10": 297.7, "r²SCAN": 304.3, "PBEsol": 256.9, "LDA": 257.8, "HSE06": 297.5}, {"member": "n = 8 (Al32Ca8Hf8N48)", "r²SCAN+rVV10": 252.9, "r²SCAN": 262.1, "PBEsol": 214.9, "LDA": 211.0, "HSE06": 257.4}], "agreement": {"margin": 2.0, "all methods": {"on_each_member's_sign": {"agree": 3, "disagree": 0}, "on_each_pair's_order": {"agree": 3, "disagree": 0}}, "r²SCAN against r²SCAN+rVV10": {"on_each_member's_sign": {"agree": 3, "disagree": 0}, "on_each_pair's_order": {"agree": 3, "disagree": 0}, "mean_difference": 7.53, "mean_absolute_difference_as_percent_of_the_mean_size": 2.5, "mean_absolute_difference_in_changes_between_members_as_percent_of_their_mean_size": 2.5}, "PBEsol against r²SCAN+rVV10": {"on_each_member's_sign": {"agree": 3, "disagree": 0}, "on_each_pair's_order": {"agree": 3, "disagree": 0}, "mean_difference": -38.0, "mean_absolute_difference_as_percent_of_the_mean_size": 12.6, "mean_absolute_difference_in_changes_between_members_as_percent_of_their_mean_size": 5.3}, "LDA against r²SCAN+rVV10": {"on_each_member's_sign": {"agree": 3, "disagree": 0}, "on_each_pair's_order": {"agree": 3, "disagree": 0}, "mean_difference": -37.4, "mean_absolute_difference_as_percent_of_the_mean_size": 12.4, "mean_absolute_difference_in_changes_between_members_as_percent_of_their_mean_size": 11.1}, "HSE06 against r²SCAN+rVV10": {"on_each_member's_sign": {"agree": 3, "disagree": 0}, "on_each_pair's_order": {"agree": 3, "disagree": 0}, "mean_difference": 0.533, "mean_absolute_difference_as_percent_of_the_mean_size": 0.8, "mean_absolute_difference_in_changes_between_members_as_percent_of_their_mean_size": 7.0}}}, {"quantity": "the barrier on the lowest free path found, in meV per formula unit", "methods_and_checks": ["DFT, from structures that the learned potential PET-MAD proposed. Each semilocal functional has its own relaxations, and any other method is a single point on those of r²SCAN+rVV10. A film is a bulk cell, strained from its own composition's stress-free wurtzite phase. A barrier is its top over the starting state, so it leaves out the larger climb from any lower structure on the way. On a free path the rows of atoms needn't reverse in step, so its barrier depends on the cell's size. The main method is r²SCAN+rVV10. The other methods have only the saddle that is highest in the main one. Barriers have no measured values. The nearest checks against measurements follow, for r²SCAN+rVV10. The steepest slope of a uniform reversal's energy against its polarisation, in stress-free cells, against alloy films' coercive fields: 4.0 times as large on 9 values (mark 50%). This missed our marks. In clamped AlScN it's 6 times. Films switch by nuclei and moving walls. That slope's relative changes, against those of coercive fields: the changes are 39% off; 12 of 14 go the right way. This met our marks."], "members": [{"member": "n = 0 (Al48N48)", "r²SCAN+rVV10": 91.8, "r²SCAN": 88.4, "PBEsol": 89.2, "LDA": 92.5, "HSE06": 89.1}, {"member": "n = 4 (Al40Ca4Hf4N48)", "r²SCAN+rVV10": 68.9, "r²SCAN": 66.1, "PBEsol": 65.9, "LDA": 68.4, "HSE06": 65.7}, {"member": "n = 8 (Al32Ca8Hf8N48)", "r²SCAN+rVV10": 45.0, "r²SCAN": 43.5, "PBEsol": 42.3, "LDA": 42.8, "HSE06": 42.6}], "agreement": {"margin": 2.0, "all methods": {"on_each_member's_sign": {"agree": 3, "disagree": 0}, "on_each_pair's_order": {"agree": 3, "disagree": 0}}, "r²SCAN against r²SCAN+rVV10": {"on_each_member's_sign": {"agree": 3, "disagree": 0}, "on_each_pair's_order": {"agree": 3, "disagree": 0}, "mean_difference": -2.57, "mean_absolute_difference_as_percent_of_the_mean_size": 3.7, "mean_absolute_difference_in_changes_between_members_as_percent_of_their_mean_size": 4.1}, "PBEsol against r²SCAN+rVV10": {"on_each_member's_sign": {"agree": 3, "disagree": 0}, "on_each_pair's_order": {"agree": 3, "disagree": 0}, "mean_difference": -2.77, "mean_absolute_difference_as_percent_of_the_mean_size": 4.0, "mean_absolute_difference_in_changes_between_members_as_percent_of_their_mean_size": 0.9}, "LDA against r²SCAN+rVV10": {"on_each_member's_sign": {"agree": 3, "disagree": 0}, "on_each_pair's_order": {"agree": 3, "disagree": 0}, "mean_difference": -0.667, "mean_absolute_difference_as_percent_of_the_mean_size": 1.7, "mean_absolute_difference_in_changes_between_members_as_percent_of_their_mean_size": 6.2}, "HSE06 against r²SCAN+rVV10": {"on_each_member's_sign": {"agree": 3, "disagree": 0}, "on_each_pair's_order": {"agree": 3, "disagree": 0}, "mean_difference": -2.77, "mean_absolute_difference_as_percent_of_the_mean_size": 4.0, "mean_absolute_difference_in_changes_between_members_as_percent_of_their_mean_size": 1.7}}}, {"quantity": "the polarisation that reverses by the layered hexagonal structure, in μC/cm²", "methods_and_checks": ["DFT, from structures that the learned potential PET-MAD proposed. Each semilocal functional has its own relaxations, and any other method is a single point on those of r²SCAN+rVV10. A film is a bulk cell, strained from its own composition's stress-free wurtzite phase. The nearest checks against measurements follow, for r²SCAN+rVV10. The polarisation, against the remanent one of AlScN, AlBN, AlYN, AlGdN, GaScN and ZnMgO films: 7% off on 15 values (mark 10%); the changes are 37% off; 6 of 6 go the right way. This met our marks."], "members": [{"member": "n = 0 (Al48N48)", "r²SCAN+rVV10": 130.3, "r²SCAN": 130.0, "PBEsol": 128.9, "LDA": 131.0}, {"member": "n = 4 (Al40Ca4Hf4N48)", "r²SCAN+rVV10": 117.2, "r²SCAN": 117.2, "PBEsol": 115.8, "LDA": 117.1}, {"member": "n = 8 (Al32Ca8Hf8N48)", "r²SCAN+rVV10": 106.5, "r²SCAN": 106.8, "PBEsol": 105.2, "LDA": 105.9}], "agreement": {"margin": 0.3, "all methods": {"on_each_member's_sign": {"agree": 3, "disagree": 0}, "on_each_pair's_order": {"agree": 3, "disagree": 0}}, "r²SCAN against r²SCAN+rVV10": {"on_each_member's_sign": {"agree": 3, "disagree": 0}, "on_each_pair's_order": {"agree": 3, "disagree": 0}, "mean_difference": 0.0, "mean_absolute_difference_as_percent_of_the_mean_size": 0.2, "mean_absolute_difference_in_changes_between_members_as_percent_of_their_mean_size": 2.5}, "PBEsol against r²SCAN+rVV10": {"on_each_member's_sign": {"agree": 3, "disagree": 0}, "on_each_pair's_order": {"agree": 3, "disagree": 0}, "mean_difference": -1.37, "mean_absolute_difference_as_percent_of_the_mean_size": 1.2, "mean_absolute_difference_in_changes_between_members_as_percent_of_their_mean_size": 0.4}, "LDA against r²SCAN+rVV10": {"on_each_member's_sign": {"agree": 3, "disagree": 0}, "on_each_pair's_order": {"agree": 3, "disagree": 0}, "mean_difference": 0.0, "mean_absolute_difference_as_percent_of_the_mean_size": 0.4, "mean_absolute_difference_in_changes_between_members_as_percent_of_their_mean_size": 5.5}}}]}